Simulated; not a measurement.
{"formula": "La4Co3MnO12", "space_group": "P-1", "property": "electric field gradients and quadrupole couplings", "method": {"name": "r²SCAN+U (U = 2.3 eV on Co and 1.7 eV on Mn)", "program": "dft", "known_error": "In our tests on 74 crystals, none a known magnet or with a U, 83 quadrupole couplings lay typically 10% from the measured ones, but small ones can be far off, and in four salts with nearly degenerate d orbitals Fe's Mössbauer splittings were mostly 1.6 to 3 times too large."}, "notes": ["The gradients are for atoms at rest. Vzz is the tensor's principal value of largest size. A coupling is the size of eQVzz/h, for the isotope's tabulated quadrupole moment Q (Stone, IAEA, INDC(NDS)-0833, 2021). A site's number counts its element's sites in the structure's order.", "The gradients are those of the magnetic state, whose order, uneven filling of the orbitals or slight distortion can give a site a gradient or an asymmetry that the structure's symmetry forbids. Where it makes a site's atoms differ, the largest is given. An NQR line leaves out the hyperfine field of that order, which would split it.", "The remaining notes are on the crystal's structure and ground state.", "In our tests on oxides, the gap in r²SCAN with a U missed measured ones by 0.5 eV on average, and was about as often too wide as too narrow.", "r²SCAN+U can choose the wrong magnetic order, or give one to a crystal that really has none."], "caution": "The crystal's structure or ground state is in some doubt; see the notes after the results.", "structure": {"cell": {"a": 5.512, "b": 5.493, "c": 7.739, "alpha": 89.95, "beta": 89.69, "gamma": 89.82}, "sites": [["La", "2i", 0.0053, 0.5258, 0.7526], ["La", "2i", 0.4949, 0.0248, 0.7513], ["Co", "1a", 0, 0, 0], ["Co", "1b", 0, 0, 0.5], ["Co", "1e", 0.5, 0.5, 0], ["Mn", "1h", 0.5, 0.5, 0.5], ["O", "2i", 0.0665, 0.006, 0.243], ["O", "2i", 0.2211, 0.2664, 0.9644], ["O", "2i", 0.2322, 0.2861, 0.5357], ["O", "2i", 0.2644, 0.7778, 0.9646], ["O", "2i", 0.2884, 0.7705, 0.5374], ["O", "2i", 0.4322, 0.5093, 0.2581]], "relaxed_in": "r²SCAN+U (U = 2.3 eV on Co and 1.7 eV on Mn)", "starting_structure": "a guess, made by putting other elements into another crystal's structure, and relaxing or resizing it with learned potentials"}, "values": {"sites": {"La1": {"Vzz_1e21_V_per_m2": -9.24, "asymmetry": 0.31, "isotope": "139La", "quadrupole_coupling_size_MHz": 46.0, "highest_NQR_line_MHz": 9.77}, "La2": {"Vzz_1e21_V_per_m2": -9.92, "asymmetry": 0.34, "isotope": "139La", "quadrupole_coupling_size_MHz": 49.4, "highest_NQR_line_MHz": 10.5}, "Co1": {"Vzz_1e21_V_per_m2": 12.5, "asymmetry": 0.28, "Vzz_axis": "at 53° to its shortest bond (to O)", "isotope": "59Co", "quadrupole_coupling_size_MHz": 126, "highest_NQR_line_MHz": 26.9}, "Co2": {"Vzz_1e21_V_per_m2": 10.4, "asymmetry": 0.39, "Vzz_axis": "at 50° to its shortest bond (to O)", "isotope": "59Co", "quadrupole_coupling_size_MHz": 105, "highest_NQR_line_MHz": 22.2}, "Co3": {"Vzz_1e21_V_per_m2": 10.4, "asymmetry": 0.07, "Vzz_axis": "at 52° to its shortest bond (to O)", "isotope": "59Co", "quadrupole_coupling_size_MHz": 106, "highest_NQR_line_MHz": 22.6}, "Mn": {"Vzz_1e21_V_per_m2": 0.56, "asymmetry": 0.29, "isotope": "55Mn", "quadrupole_coupling_size_MHz": 4.49, "highest_NQR_line_MHz": 1.33}, "O1": {"Vzz_1e21_V_per_m2": 9.28, "asymmetry": 0.06, "isotope": "17O", "quadrupole_coupling_size_MHz": 5.74, "highest_NQR_line_MHz": 1.72}, "O2": {"Vzz_1e21_V_per_m2": 9.68, "asymmetry": 0.06, "isotope": "17O", "quadrupole_coupling_size_MHz": 5.99, "highest_NQR_line_MHz": 1.8}, "O3": {"Vzz_1e21_V_per_m2": 6.96, "asymmetry": 0.09, "isotope": "17O", "quadrupole_coupling_size_MHz": 4.31, "highest_NQR_line_MHz": 1.29}, "O4": {"Vzz_1e21_V_per_m2": 9.41, "asymmetry": 0.14, "isotope": "17O", "quadrupole_coupling_size_MHz": 5.83, "highest_NQR_line_MHz": 1.74}, "O5": {"Vzz_1e21_V_per_m2": 7.08, "asymmetry": 0.12, "isotope": "17O", "quadrupole_coupling_size_MHz": 4.38, "highest_NQR_line_MHz": 1.31}, "O6": {"Vzz_1e21_V_per_m2": 7.21, "asymmetry": 0.16, "isotope": "17O", "quadrupole_coupling_size_MHz": 4.46, "highest_NQR_line_MHz": 1.33}}}, "ground_state": {"method": "r²SCAN+U", "program": "dft", "energy_above_hull_meV_per_atom": 3, "magnetic_order": "ferromagnetic"}, "notes_on_the_results": {"notes": ["By Löwdin's projections, Co1's d orbitals hold 7.09 electrons, and dxy + dx²−y² − (dxz + dyz)/2 − dz² is +0.43, with z along the axis of Vzz; Co2's d orbitals hold 7.20 electrons, and dxy + dx²−y² − (dxz + dyz)/2 − dz² is +0.39, with z along the axis of Vzz; Co3's d orbitals hold 7.19 electrons, and dxy + dx²−y² − (dxz + dyz)/2 − dz² is +0.38, with z along the axis of Vzz. These counts move charge from anions to cations, so they compare only between sites with like neighbours, and to about 0.03 electron. A positive imbalance makes Vzz more positive, but uneven p orbitals, which aren't counted, often outweigh it.", "The remaining notes are on the crystal's structure and ground state.", "The electrons with a U may settle in several states, and this is the lowest that a search found in this cell."]}, "run_times": {"this_property": ["r²SCAN+U single point with electric field gradients (20 atoms, 192 k-points, spin-polarised): 83 s on 16 vCPUs (AMD EPYC).", "r²SCAN+U single point (20 atoms, 192 k-points, spin-polarised): 1.8 min on 16 vCPUs (AMD EPYC).", "Together these used 51 vCPU-minutes."]}}